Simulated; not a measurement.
{"material": "amorphous SiO₂/largely crystalline HfO₂ with an oxide layer of 50% Pm and 50% Sm, at 10.9×10¹⁴ cations/cm²", "family": "thinner and thicker dipole layers between amorphous silica and largely crystalline hafnia", "design": {"dopant": "Pm", "codopant": "Sm", "share": 50, "cations": 12}, "added_cations_1e14_per_cm2": {"Pm": 5.44, "Sm": 5.44}, "method": "Learned potentials made this structure. NEP89 quenched the two films, and PET-MAD relaxed them, and then, with every mass set to 25 u, melted the middle of the stack at 5000 K, held it at 3200 K for 4.5 ps, cooled it to 1400 K in 9 ps and then to 100 K, and relaxed it. r²SCAN in our DFT code at 500 eV (PAW, Γ point, dipole correction) then relaxed it for up to 12 steps, towards 0.12 eV/Å. Atoms tagged 0 stayed where the potentials put them, and those tagged 2 moved as one body. The undoped stacks' and crystalline oxides' values were calculated beforehand in our DFT code, with the same PAW files. A threshold shift is the vacuum step of a blank, which is the same stack with a layer of HfO₂, less this stack's. The learned potential is poor for open 4f shells, so it melted La in place of Pm, and only the DFT relaxation tells the two apart. There Pm is trivalent, with its 4f electrons held in the core, so their levels are left out of the gap. The learned potential is poor for open 4f shells, so it melted Y in place of Sm, and only the DFT relaxation tells the two apart. There Sm is trivalent, with its 4f electrons held in the core, so their levels are left out of the gap. The blank's layer has as many cations as this one. What HSE06 adds to the blank is taken from a blank with eight. No cell was tested for whether bonds still join the silica to the hafnia.", "check_against_measurements": "At this dose the method failed its check. With La, Al and Y, mean shifts from the blank were 0.37 V off, where predicting no shift gives 0.29, though the three came out in the measured order. From the stack with no layer, which wasn't the check's zero, they were 0.20 V off. The measured values were interpolated or scaled from other doses, and the other elements and quantities are unchecked at this one. No measured shift was compared for Pm. No measured shift was compared for Sm.", "limits": "There is no silicon channel, gate metal or fixed charge, and the layer was put at the interface by hand. The potentials have no explicit long-range electrostatics. PET-MAD's energies favour large dipoles more than r²SCAN's do, so it probably exaggerates differences between layers. The slab's free faces can set its gap. The melt's height is fixed by an assumed volume for each oxide, which the added thickness mostly repeats.", "note": "This is one small glass. Its step scatters from glass to glass by 0.6 to 1.2 V, depending on the layer, so only the mean of many is a prediction. A state's shares are as our DFT code divides it among the atoms, and another division would give other shares.", "caution": "Some of these results are doubtful; see the notes after them.", "zero_of_the_shifts": "The blank only adds HfO₂ to HfO₂, which should shift nothing, yet its vacuum step lies 0.41 ± 0.05 V from that of the stack with no layer, for an unknown cause. So the zero of these shifts is unsure by about that much, and those from the blank were mostly more negative than the measured ones.", "threshold_shift_of_all_cells_V": {"mean": -0.766, "standard_error": 0.071, "cells": 128, "mean_from_the_stack_with_no_layer": -0.356}, "r2SCAN": {"vacuum_step_hafnia_less_silica_eV": -0.996, "slab_gap_eV": 3.971, "highest_filled_state_shares": {"O": 0.96, "Si": 0.0, "Hf": 0.04, "Pm": 0.0, "Sm": 0.0}, "lowest_empty_state_shares": {"O": 0.52, "Si": 0.01, "Hf": 0.29, "Pm": 0.1, "Sm": 0.08}, "threshold_shift_V": -0.442, "largest_force_left_eV_per_angstrom": 0.044, "dopants": {"Pm": {"effective_coordination_number": 5.68, "oxygen_bond_angstrom": 2.395, "share_of_its_oxygens_on_Si": 0.39, "share_of_its_oxygens_on_Hf": 0.58}, "Sm": {"effective_coordination_number": 5.9, "oxygen_bond_angstrom": 2.342, "share_of_its_oxygens_on_Si": 0.41, "share_of_its_oxygens_on_Hf": 0.55}}, "Si_O_Si_bridges": 42, "oxygens_on_one_Si": 13, "O_O_bonds": 0}, "structure_from_the_learned_potentials": {"cell_angstrom": [10.5, 10.5, 31.0], "elements": "O Si Si O O Si Si O O Si O O O O O O Si Si O O O O O Si O O O O O Si O O Si Si Si O O O O O Si O Si O O Si O Si O O O O O O Si Si Si O Si O Si O O O O O Si Si Si O O O O O Hf O O O O O Hf O Hf O Hf O O O O Hf O O O O O Hf O Hf Hf O Hf O O Hf Hf O O O O Hf O O Hf O O Hf Hf O Hf Hf O Hf Hf O O O Hf O O O O Hf O Hf O O Hf Hf O O O O O O O O O Pm O Sm Sm O Sm O Sm O Pm Sm O Pm O O O O O O O O Sm O Pm O Pm Pm", "tags": "100010010110110111110011000011111010011100101100100110011100101100100111222212212121221211222221122221211212112212211212111111212112211222111111111111111111111111111111111111", "positions_angstrom": [[3.133, 2.333, 13.593], [0.858, 0.258, 6.776], [0.683, 7.931, 6.428], [0.767, 7.976, 8.058], [8.257, 1.505, 14.217], [5.648, 7.048, 6.683], [1.409, 3.101, 6.841], [5.195, 5.97, 12.792], [6.904, 7.275, 5.63], [4.723, 9.924, 12.988], [10.119, 7.797, 14.988], [8.52, 2.298, 8.304], [6.526, 4.196, 14.256], [5.781, 9.781, 9.498], [2.857, 6.079, 8.148], [3.277, 9.75, 13.676], [9.862, 8.802, 11.703], [5.235, 0.714, 10.126], [10.119, 9.358, 10.177], [1.769, 6.185, 10.557], [10.346, 3.455, 6.583], [1.143, 9.414, 5.894], [4.804, 0.453, 11.71], [0.128, 8.99, 15.907], [4.306, 6.373, 6.027], [8.108, 4.556, 7.082], [7.948, 8.412, 7.715], [8.141, 2.042, 5.83], [9.163, 9.869, 12.71], [7.698, 2.63, 9.671], [7.695, 5.331, 12.134], [3.262, 7.439, 12.278], [4.952, 7.175, 11.649], [8.178, 8.204, 6.094], [8.803, 10.469, 14.211], [1.36, 10.481, 8.299], [1.685, 6.778, 5.9], [3.931, 1.532, 9.486], [6.448, 7.245, 10.884], [5.373, 8.498, 12.644], [8.206, 0.493, 6.384], [6.148, 6.028, 7.831], [6.248, 4.732, 12.734], [6.993, 0.261, 7.479], [0.77, 8.182, 12.255], [1.981, 7.626, 11.312], [1.627, 2.932, 8.428], [8.802, 3.104, 6.907], [2.13, 8.768, 10.15], [5.395, 8.51, 7.412], [6.852, 3.969, 9.333], [8.78, 2.804, 10.816], [4.292, 6.631, 10.237], [9.749, 0.4, 6.898], [2.838, 5.842, 6.554], [2.774, 2.724, 9.643], [7.843, 6.517, 10.948], [8.92, 7.483, 11.663], [6.639, 9.308, 8.147], [1.596, 1.596, 6.208], [1.821, 2.71, 12.684], [2.412, 4.269, 6.268], [5.605, 0.158, 14.151], [6.589, 1.554, 10.097], [9.667, 7.594, 5.905], [8.064, 9.692, 5.389], [3.094, 5.723, 9.683], [0.899, 9.18, 9.149], [7.376, 5.182, 8.399], [8.309, 6.031, 9.472], [0.73, 1.582, 13.144], [3.498, 4.167, 9.774], [4.742, 6.493, 23.799], [4.412, 8.242, 25.61], [3.264, 9.993, 25.184], [7.221, 4.743, 25.564], [2.501, 6.496, 20.617], [9.665, 8.246, 25.608], [7.264, 9.996, 23.605], [10.193, 1.285, 22.042], [0.6, 1.243, 24.078], [9.623, 10.462, 19.729], [5.857, 4.742, 24.086], [6.251, 8.964, 17.53], [3.267, 2.992, 25.182], [1.969, 4.748, 25.56], [8.011, 6.982, 17.285], [7.27, 6.487, 23.603], [4.163, 0.079, 16.741], [5.89, 6.955, 17.537], [4.74, 2.993, 23.791], [4.738, 9.996, 23.8], [9.991, 6.496, 23.795], [1.967, 1.243, 25.55], [9.664, 4.748, 25.611], [5.215, 10.003, 21.238], [2.786, 4.563, 18.438], [8.52, 6.493, 25.188], [5.855, 1.245, 24.089], [9.662, 1.239, 25.606], [8.518, 2.994, 25.193], [3.773, 7.465, 17.42], [2.014, 2.997, 23.598], [1.875, 4.286, 20.343], [4.32, 6.319, 21.481], [7.27, 2.994, 23.606], [5.588, 2.165, 16.0], [9.99, 2.997, 23.802], [2.86, 2.504, 20.096], [9.634, 3.195, 21.504], [9.984, 9.993, 23.789], [7.223, 8.243, 25.556], [4.407, 2.648, 21.518], [2.014, 9.99, 23.597], [2.019, 6.493, 23.598], [6.451, 4.516, 19.885], [6.249, 0.109, 16.198], [4.409, 1.248, 25.61], [2.04, 6.26, 17.741], [3.266, 6.492, 25.186], [5.371, 2.914, 19.698], [3.048, 9.407, 17.945], [0.599, 7.35, 20.341], [5.739, 6.817, 15.607], [9.191, 7.24, 19.652], [3.961, 9.71, 19.687], [0.605, 4.747, 24.083], [1.908, 0.54, 18.366], [1.971, 8.245, 25.555], [1.509, 8.12, 18.756], [5.098, 8.146, 21.991], [8.518, 9.992, 25.186], [7.22, 1.247, 25.565], [9.196, 5.521, 18.272], [3.371, 4.441, 21.706], [4.411, 4.739, 25.605], [0.604, 8.247, 24.08], [5.852, 8.244, 24.086], [0.271, 8.604, 21.828], [3.613, 0.833, 21.79], [0.524, 5.514, 19.337], [8.401, 4.228, 20.215], [6.007, 1.312, 21.966], [0.156, 5.995, 16.969], [6.838, 4.85, 17.872], [5.793, 4.758, 21.838], [0.422, 4.606, 21.911], [10.131, 1.372, 17.887], [7.744, 1.063, 17.14], [7.525, 3.29, 16.196], [5.28, 2.288, 13.736], [5.732, 3.442, 11.984], [8.862, 9.99, 21.728], [7.045, 9.612, 20.492], [1.945, 0.665, 14.749], [1.569, 2.375, 16.241], [1.646, 0.497, 20.733], [8.26, 9.014, 18.619], [10.282, 10.418, 15.025], [3.598, 7.37, 14.722], [0.336, 2.783, 20.005], [1.775, 9.09, 16.032], [1.107, 4.075, 13.225], [2.022, 2.543, 11.077], [9.076, 4.606, 14.858], [5.378, 6.278, 19.667], [9.384, 3.64, 17.41], [2.425, 5.74, 15.8], [0.682, 4.341, 15.519], [7.769, 9.518, 15.039], [9.285, 3.199, 12.857], [9.919, 9.373, 17.278], [8.115, 6.853, 14.814], [3.564, 2.366, 17.761]]}, "structure_after_r2SCAN": {"cell_angstrom": [10.5, 10.5, 31.0], "elements": "O Si Si O O Si Si O O Si O O O O O O Si Si O O O O O Si O O O O O Si O O Si Si Si O O O O O Si O Si O O Si O Si O O O O O O Si Si Si O Si O Si O O O O O Si Si Si O O O O O Hf O O O O O Hf O Hf O Hf O O O O Hf O O O O O Hf O Hf Hf O Hf O O Hf Hf O O O O Hf O O Hf O O Hf Hf O Hf Hf O Hf Hf O O O Hf O O O O Hf O Hf O O Hf Hf O O O O O O O O O Pm O Sm Sm O Sm O Sm O Pm Sm O Pm O O O O O O O O Sm O Pm O Pm Pm", "tags": "100010010110110111110011000011111010011100101100100110011100101100100111222212212121221211222221122221211212112212211212111111212112211222111111111111111111111111111111111111", "positions_angstrom": [[3.145, 2.375, 13.476], [0.858, 0.258, 6.776], [0.683, 7.931, 6.428], [0.767, 7.976, 8.058], [8.522, 1.45, 14.225], [5.648, 7.048, 6.683], [1.409, 3.101, 6.841], [5.296, 5.942, 12.732], [6.904, 7.275, 5.63], [4.979, 9.854, 12.882], [10.288, 7.631, 14.832], [8.52, 2.298, 8.304], [6.674, 4.114, 14.143], [5.814, 9.753, 9.508], [2.857, 6.079, 8.148], [3.595, 9.63, 13.648], [9.926, 8.772, 11.667], [5.273, 0.709, 10.075], [10.12, 9.342, 10.146], [1.818, 6.183, 10.569], [10.346, 3.455, 6.583], [1.143, 9.414, 5.894], [4.864, 0.452, 11.662], [0.406, 8.784, 15.724], [4.306, 6.373, 6.027], [8.108, 4.556, 7.082], [7.948, 8.412, 7.715], [8.141, 2.042, 5.83], [9.234, 9.869, 12.62], [7.716, 2.64, 9.678], [7.823, 5.305, 12.107], [3.382, 7.441, 12.227], [5.052, 7.114, 11.545], [8.178, 8.204, 6.094], [9.01, 10.389, 14.16], [1.36, 10.481, 8.299], [1.685, 6.778, 5.9], [3.989, 1.519, 9.403], [6.527, 7.088, 10.729], [5.586, 8.451, 12.431], [8.206, 0.493, 6.384], [6.148, 6.028, 7.831], [6.362, 4.703, 12.653], [6.993, 0.261, 7.479], [0.846, 8.187, 12.214], [2.071, 7.634, 11.291], [1.627, 2.932, 8.428], [8.802, 3.104, 6.907], [2.163, 8.77, 10.118], [5.395, 8.51, 7.412], [6.852, 3.969, 9.333], [8.782, 2.805, 10.829], [4.334, 6.588, 10.17], [9.749, 0.4, 6.898], [2.838, 5.842, 6.554], [2.803, 2.675, 9.587], [7.96, 6.458, 10.891], [8.975, 7.46, 11.648], [6.639, 9.308, 8.147], [1.596, 1.596, 6.208], [1.83, 2.663, 12.55], [2.412, 4.269, 6.268], [5.935, 0.082, 13.977], [6.63, 1.529, 10.055], [9.667, 7.594, 5.905], [8.064, 9.692, 5.389], [3.108, 5.691, 9.671], [0.899, 9.18, 9.149], [7.376, 5.182, 8.399], [8.424, 5.972, 9.416], [0.751, 1.581, 13.118], [3.486, 4.13, 9.78], [5.175, 6.256, 23.556], [4.844, 8.006, 25.366], [3.696, 9.756, 24.94], [7.653, 4.506, 25.32], [2.877, 6.246, 20.327], [10.098, 8.009, 25.364], [7.696, 9.76, 23.361], [10.724, 1.056, 21.808], [1.032, 1.007, 23.834], [9.943, 10.436, 19.506], [6.289, 4.506, 23.842], [6.421, 8.817, 17.325], [3.699, 2.756, 24.938], [2.401, 4.512, 25.316], [8.295, 6.879, 17.037], [7.702, 6.25, 23.359], [4.353, -0.075, 16.509], [6.192, 6.797, 17.348], [5.172, 2.756, 23.547], [5.17, 9.759, 23.556], [10.423, 6.26, 23.551], [2.4, 1.007, 25.306], [10.097, 4.512, 25.367], [5.52, 9.779, 21.041], [3.105, 4.329, 18.141], [8.952, 6.257, 24.944], [6.287, 1.009, 23.845], [10.095, 1.002, 25.362], [8.95, 2.758, 24.949], [4.082, 7.294, 17.187], [2.447, 2.76, 23.354], [2.263, 4.071, 20.077], [4.676, 6.093, 21.258], [7.702, 2.757, 23.362], [5.752, 2.027, 15.963], [10.423, 2.761, 23.558], [3.239, 2.275, 19.858], [10.057, 2.942, 21.25], [10.416, 9.757, 23.546], [7.656, 8.006, 25.312], [4.786, 2.429, 21.291], [2.447, 9.754, 23.353], [2.451, 6.256, 23.354], [6.831, 4.313, 19.694], [6.467, -0.015, 16.06], [4.841, 1.011, 25.366], [2.392, 6.076, 17.514], [3.699, 6.256, 24.942], [5.746, 2.731, 19.461], [3.337, 9.21, 17.758], [0.964, 7.114, 20.107], [6.018, 6.693, 15.413], [9.551, 7.089, 19.422], [4.23, 9.51, 19.5], [1.038, 4.511, 23.839], [2.194, 0.336, 18.176], [2.403, 8.009, 25.311], [1.845, 7.913, 18.54], [5.457, 7.912, 21.756], [8.95, 9.756, 24.942], [7.653, 1.011, 25.321], [9.526, 5.393, 18.067], [3.745, 4.216, 21.456], [4.843, 4.502, 25.361], [1.036, 8.01, 23.836], [6.285, 8.008, 23.842], [0.736, 8.384, 21.584], [3.959, 0.641, 21.589], [0.858, 5.288, 19.118], [8.78, 3.986, 20.019], [6.373, 1.087, 21.728], [0.471, 5.909, 16.792], [7.259, 4.748, 17.716], [6.172, 4.556, 21.617], [0.829, 4.354, 21.658], [10.497, 1.243, 17.736], [8.012, 0.827, 17.048], [7.798, 3.122, 16.079], [5.337, 2.244, 13.626], [5.795, 3.465, 11.86], [9.258, 9.718, 21.476], [7.325, 9.408, 20.266], [2.163, 0.532, 14.657], [1.87, 2.2, 16.208], [2.03, 0.341, 20.475], [8.524, 8.958, 18.318], [10.523, 10.229, 14.862], [3.899, 7.271, 14.607], [0.725, 2.545, 19.719], [2.059, 8.799, 15.793], [1.1, 4.055, 12.955], [2.047, 2.363, 10.979], [9.238, 4.55, 14.719], [5.701, 6.059, 19.44], [9.784, 3.48, 17.207], [2.733, 5.619, 15.558], [0.938, 4.187, 15.359], [8.0, 9.405, 14.973], [9.397, 3.137, 12.831], [10.352, 9.286, 17.127], [8.324, 6.699, 14.661], [3.801, 2.123, 17.588]]}, "notes_on_the_results": {"known_limit": "Where our DFT code holds a lanthanide's 4f shell in the core, it uses pslibrary's PAW files with an added f projector. That projector was set by agreement with VASP, so a repeat in VASP isn't wholly independent. "}, "run_times": ["melt and quench of 2 cells with the learned potential PET-MAD, 64 runs (174 atoms): 3,325 to 5,804 s each on 4 vCPUs (AMD EPYC, Intel Xeon).", "r²SCAN relaxation in our DFT code, 128 runs (174 atoms): 193 to 1,130 s each on 16 vCPUs (AMD EPYC, Intel Xeon).", "HSE06 single point in our DFT code, 4 runs (174 atoms): 570 to 1,102 s each on 16 vCPUs (AMD EPYC, Intel Xeon)."]}